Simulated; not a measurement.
{"subject": "SiGe with Cd on 3.12% of the Ge sites (7.3×10²⁰ cm⁻³)", "series": ["Dopants on 3.12% of the Ge sites of SiGe (7.3×10²⁰ cm⁻³)", "Cd on Ge in SiGe"], "host": {"name": "SiGe", "space_group": "F-43m", "conventional_vectors_ang": {"a": [5.547, 0.0, 0.0], "b": [0.0, 5.547, 0.0], "c": [0.0, 0.0, 5.547]}, "about": "Its lattice was relaxed beforehand in our DFT code, with r²SCAN. It's an ordered model of an alloy whose real crystals are usually disordered.", "conduction_edge_at": "0.83 of the way from Γ to X", "valence_edge_at": "Γ"}, "cell": {"about": "One neutral dopant in a periodic cell with the undoped lattice, so the dopants form an ordered array, all of them substitutional, with no pairs, clusters or compensating defects. It doesn't show whether so much can be dissolved, or how much of it would be active in a real sample. In particular, one neutral dopant can't form a negative DX centre by taking another's electron.", "formula": "Ge31Si32Cd", "nearest_dopants_apart_ang": 11.1, "vectors_ang": [[11.094, 0.0, 0.0], [0.0, 11.094, 0.0], [0.0, 0.0, 11.094]]}, "structure": {"method": "r²SCAN in VASP 6.6.1 (our patched build), on a k-mesh of 3×3×3, through Γ, with our own optimiser. PBEsol first relaxed 6 starts with no symmetry in a cell of 64 atoms: the dopant on its site, with its neighbours moved out or in, with a bond broken in either of two ways, and shaken. r²SCAN then relaxed the lowest few there, each with the symmetry that it nearly had, and the best once more with no symmetry and a bond stretched. A form with less symmetry is taken only if it's lower by about 0.03 eV. In r²SCAN, a dopant whose valence differs from the replaced atom's began with a moment, and unless one is given lost it, or was lower without it. A hybrid's own relaxation, which wasn't run, might trap a carrier that this leaves free.", "site": "Ge site, beside 4 Si", "point_group": "-43m", "keeps_the_site's_symmetry": true, "dopant's_move_ang": 0.0, "bonds_ang": ["Si 2.500", "Si 2.500", "Si 2.500", "Si 2.500"], "the_replaced_atom's_bonds_ang": ["Si 2.402", "Si 2.402", "Si 2.402", "Si 2.402"], "atoms_near_the_dopant_ang": ["Cd 0.000 0.000 0.000", "Si -1.443 -1.443 1.443", "Si -1.443 1.443 -1.443", "Si 1.443 -1.443 -1.443", "Si 1.443 1.443 1.443", "Ge 0.009 2.787 2.787", "Ge -0.009 2.787 -2.787", "Ge -0.009 -2.787 2.787", "Ge 0.009 -2.787 -2.787", "Ge 2.787 0.009 2.787", "Ge 2.787 -0.009 -2.787", "Ge 2.787 2.787 0.009", "Ge 2.787 -2.787 -0.009", "Ge -2.787 -0.009 2.787", "Ge -2.787 0.009 -2.787", "Ge -2.787 2.787 -0.009", "Ge -2.787 -2.787 0.009"]}, "lattice_strain": {"method": "r²SCAN in VASP 6.6.1 (our patched build): the doped cell's stress, less the undoped cell's and corrected for the plane waves' cutoff and the forces left on its atoms, over the host's stiffness. This is the strain that would free the cell, to first order, averaged over the dopant's orientations. It includes the free carriers' own effect. The bands below are at the undoped lattice, and the gap's further change is the undoped host's under this strain, in r²SCAN.", "known_error": "Against measured lattices, for 17 dopants in Si, Ge, diamond, GaAs, GaSb and two oxides, the median error in the strain over the dopants' density was 0.25 Å³, or 9%, with every sign right, which passed our check. In those oxides, Nb's in SrTiO₃ was 1% too large, and Sn's in In₂O₃ 37% too small. It has no layered host.", "mean_linear_strain_percent": 0.211, "linear_strain_over_the_dopants'_density_ang3": 2.87, "gap's_further_change_eV": 0.01}, "bands": {"method": "Each method is a self-consistent run in VASP 6.6.1 (our patched build) on the structure above, with a Gaussian smearing of 0.08 eV and no spin–orbit coupling. Our own script unfolds its orbitals by projecting them on the host's Bloch states. A doped cell's band edge is where most of the weight of the host's edge state has gone, so the dopant's own states may lie in the gap beyond it. Where the dopant splits degenerate states, an edge or valley is the mean of those that fold onto one k-point of the cell. Changes are from the same cell with no dopant, and an edge's own shift is against the mean potential at the cores of the host's atoms beyond the dopant's neighbours. A share on an atom is that of the weight within all the atoms' spheres. Carriers count as free where over half of their orbital (or 35%, if that gives a whole number of them) lies on the host's few states nearest the edge, or nearly all on its nearest dozen, and the edge itself holds some. Two filled orbitals that share one such state evenly count as one. The plane waves reach 330 eV, with the PAW files Cd_GW, Ge_GW and Si_GW. The undoped host's Fermi surface for that many carriers comes from fine k-meshes of its primitive cell, in the same method, at 0 K, and gives the rigid bands' values. The unfolded band's shift and slope at 4 pairs of k-points then give the values with the dopant, and those with the same carriers in a uniform background in its place. Those points lie away from the array's Bragg planes, on HSE06's surface for the nearest of 0.5, 1, 2 or 3 carriers in the cell. An ordered array also slows an orbital just by mixing in the host's states that it folds nearby, as a random alloy wouldn't. So the slope is divided by that which the same mixture of up to 14 of the nearest would have in the rigid bands. The Fermi level and the edges keep the array's repulsion between those states, except among nearly level ones, whose mean is taken. The optical mass is ne²/ε₀ωp², with ωp unscreened, so a measured plasma edge lies lower by about √ε∞. It has no enhancement by phonons. None of these functionals has the carriers' dynamical screening, which narrows a real doped crystal's gap, and only the hybrid has part of their exchange. Levels are from the doped cell's valence edge, and their ranges are over the k-points that were run. The dopant's own are the states with over a quarter of their weight on it, within the energies that were looked at. For these levels, an edge that isn't well defined is taken as the undoped cell's, aligned by the potential at the cores, or, in a cell with no free carriers or partly filled band, as its lowest empty level, if that is higher.", "known_error": "The masses missed our check against measured plasma energies: for 10 pairs of host and dopant, HSE06's median error was 32%, and the meta-GGAs' 19 to 34%. In HSE06, Mo in In₂O₃ got no mass, and counts as a miss. P in Ge was within 1%, Sn in In₂O₃ about 10% too light, C in GaAs 45% too heavy, and Nb in SrTiO₃ 65% too light. Two labs' masses for Al in ZnO themselves differ by a factor of 1.8. The rise of the absorption edge, or of the Fermi level over the valence edge, missed our check: for 10 donors in oxides and GaN, HSE06's was always above the measured one, by a median of 0.24 eV, or 82%, and the meta-GGAs' by 0.23 to 0.29 eV. It had the right order in 39 of the 41 pairs of one lab's samples that differ by over 0.05 eV. The gap's narrowing by carriers missed our check: for Si in β-Ga₂O₃ and Zn in GaAs, HSE06 gave only about 12% of that inferred from measurements, and the meta-GGAs about 5%. Which of a dopant's carriers are bound, and its own levels, weren't checked against measurements, and one dopant in a cell can't be a mixture of charge states. Mo on 6.25% of In₂O₃'s In sites has no free electrons here in HSE06, though measured Mo-doped films have 2 to 5×10²⁰ cm⁻³. In our tests on F in ZnO and Al in Si, a cutoff of 620 eV with finer grids moved the meta-GGAs' change of gap, Fermi level and mass by at most 1%. For Al in 54 atoms of Si, a finer k-mesh moved HSE06's by 3%, 1% and under 1%. The array's shape matters. For 147 dopants in two shapes of cell, scaled to one concentration, r²SCAN's change of gap differed by a median of 0.012 eV (28% of it), and for one in ten by over 0.04 eV, or more than its own size. Between two shapes of cell, for 120 donors and acceptors in r²SCAN, the dopant's effect on the Fermi level differed by a median of 0.006 eV (2% of its depth), and for one in ten by over 0.04 eV (9%). Its effect on the mass differed by under 4% of the mass for nine in ten.", "HSE06, a screened hybrid": {"k_mesh": "2×2×2, shifted off Γ", "spin": "It was started with a moment, and the array's moments are all parallel. An edge's level is the two spins' mean.", "outcome": "The dopant mixes so strongly with the host's valence band that its holes are neither clearly free nor clearly bound, so they are given no number, Fermi level or mass.", "moment_bohr_magnetons": {"in_the_dopant's_sphere": 0.17, "in_its_neighbours'": 0.35}, "undoped_gap_eV": 1.091, "conduction_edge": {"shift_eV": 0.073, "weight_kept_percent": 97, "on_the_dopant_percent": 1.1, "minority_spin_over_majority_eV": 0.016}, "valence_edge": {"note": "It isn't well defined, since the dopant spreads its weight over levels that lie well apart.", "split_in_the_minority_spin_between": [{"shift_eV": -0.458, "weight_percent": 39}, {"shift_eV": 0.578, "weight_percent": 59}]}, "gap_between_the_cell's_filled_and_empty_bands_at_the_k_points_run_eV": -0.396, "next_valleys": [{"band": "conduction", "at": "L", "from_the_edge_when_undoped_eV": 0.427, "change_eV": 0.016}], "impurity_bands_in_the_gap": [{"spin": "minority", "range_at_its_few_k_points_eV": [0.18, 0.58], "on_the_dopant_percent": 15, "on_its_neighbours_percent": 25, "can_hold_electrons": 2}], "energies_looked_at_eV": [-1.0, 3.6], "notes": ["The cell's own gap is negative, as its filled and empty bands overlap.", "Its k-mesh is too coarse to give a wide band's mean level or filling, and may part one such band into several entries."]}, "r²SCAN, a meta-GGA": {"k_mesh": "6×6×6, shifted off Γ", "spin": "It was started with a moment, and lost it.", "outcome": "Each dopant gives 2 free holes to the host's valence band, or 1.5×10²¹ cm⁻³.", "undoped_gap_eV": 0.774, "gap_change_eV": -0.265, "conduction_edge": {"shift_eV": 0.082, "weight_kept_percent": 97, "on_the_dopant_percent": 1.0}, "valence_edge": {"shift_eV": 0.347, "weight_kept_percent": 72, "on_the_dopant_percent": 10.0, "split_between": [{"shift_eV": -0.551, "weight_percent": 26}, {"shift_eV": 0.348, "weight_percent": 72}]}, "next_valleys": [{"band": "conduction", "at": "L", "from_the_edge_when_undoped_eV": 0.421, "change_eV": 0.012}], "free_holes": {"undoped_in_a_uniform_background": {"gap_change_eV": 0.032, "fermi_level_below_the_valence_edge_eV": 0.447, "optical_mass_in_electron_masses": 0.345, "unscreened_plasma_energy_eV": 2.42}, "undoped_with_rigid_bands": {"fermi_level_below_the_valence_edge_eV": 0.451, "optical_mass_in_electron_masses": 0.342, "unscreened_plasma_energy_eV": 2.43, "states_at_the_fermi_level_per_eV_cm3": 5.5e+21}, "rigid_bands'_change_with_spin_orbit_coupling": {"fermi_level's_depth_eV": 0.056, "optical_mass_percent": 6}}, "notes": ["We couldn't follow the unfolded band at the sampled k-points, where the dopant mixes strongly with it or another band crosses it, so it's given no Fermi level or mass.", "It may also have a state with a moment, as another method does. Their energies weren't compared."]}, "TASK, a meta-GGA made for band gaps": {"k_mesh": "6×6×6, shifted off Γ", "spin": "It was started with a moment, and lost it.", "outcome": "Each dopant gives 2 free holes to the host's valence band, or 1.5×10²¹ cm⁻³.", "undoped_gap_eV": 1.105, "gap_change_eV": -0.296, "conduction_edge": {"shift_eV": 0.086, "weight_kept_percent": 97, "on_the_dopant_percent": 0.9}, "valence_edge": {"shift_eV": 0.382, "weight_kept_percent": 72, "on_the_dopant_percent": 10.0, "split_between": [{"shift_eV": -0.609, "weight_percent": 26}, {"shift_eV": 0.388, "weight_percent": 72}]}, "next_valleys": [{"band": "conduction", "at": "L", "from_the_edge_when_undoped_eV": 0.541, "change_eV": 0.013}], "free_holes": {"undoped_in_a_uniform_background": {"gap_change_eV": 0.035, "fermi_level_below_the_valence_edge_eV": 0.498, "optical_mass_in_electron_masses": 0.319, "unscreened_plasma_energy_eV": 2.52}, "undoped_with_rigid_bands": {"fermi_level_below_the_valence_edge_eV": 0.501, "optical_mass_in_electron_masses": 0.317, "unscreened_plasma_energy_eV": 2.52, "states_at_the_fermi_level_per_eV_cm3": 5e+21}}, "notes": ["We couldn't follow the unfolded band at the sampled k-points, where the dopant mixes strongly with it or another band crosses it, so it's given no Fermi level or mass.", "It may also have a state with a moment, as another method does. Their energies weren't compared."]}, "LAK, a meta-GGA made for gaps and bonding": {"k_mesh": "6×6×6, shifted off Γ", "spin": "It was started with a moment, and the array's moments are all parallel. An edge's level is the two spins' mean.", "outcome": "The dopant mixes so strongly with the host's valence band that its holes are neither clearly free nor clearly bound, so they are given no number, Fermi level or mass.", "moment_bohr_magnetons": {"cell": 1.17, "in_the_dopant's_sphere": 0.11, "in_its_neighbours'": 0.22}, "undoped_gap_eV": 1.112, "conduction_edge": {"shift_eV": 0.08, "weight_kept_percent": 97, "on_the_dopant_percent": 1.0, "minority_spin_over_majority_eV": 0.012}, "valence_edge": {"note": "It isn't well defined, since the dopant spreads its weight over levels that lie well apart.", "split_in_the_minority_spin_between": [{"shift_eV": -0.471, "weight_percent": 35}, {"shift_eV": 0.447, "weight_percent": 63}]}, "next_valleys": [{"band": "conduction", "at": "L", "from_the_edge_when_undoped_eV": 0.451, "change_eV": 0.014}], "impurity_bands_in_the_gap": [{"spin": "minority", "mean_eV": 0.18, "range_eV": [0.02, 0.45], "filled_percent": 23, "on_the_dopant_percent": 16, "on_its_neighbours_percent": 26, "can_hold_electrons": 2}], "energies_looked_at_eV": [-1.0, 3.4]}}, "run_times": ["PBEsol relaxation of a doped cell in VASP, 6 runs (64 atoms): 187 to 426 s each on 8 vCPUs (AMD EPYC, Intel Xeon).", "r²SCAN relaxation of a doped cell in VASP, 2 runs (64 atoms): 372 to 618 s each on 16 vCPUs (AMD EPYC).", "r²SCAN relaxation of a doped cell in VASP (64 atoms): 534 s on 32 vCPUs (Intel Xeon).", "r²SCAN bands of the doped cell in VASP (64 atoms): 603 s on 16 vCPUs (AMD EPYC).", "r²SCAN stress of the doped cell in VASP (64 atoms): 1,491 s on 16 vCPUs (AMD EPYC).", "r²SCAN stress of the undoped cell in VASP (64 atoms): 574 s on 16 vCPUs (AMD EPYC).", "r²SCAN bands of the doped cell in VASP (64 atoms): 767 s on 32 vCPUs (AMD EPYC).", "r²SCAN bands of the undoped cell in VASP (64 atoms): 525 s on 16 vCPUs (AMD EPYC).", "r²SCAN bands of the undoped cell with carriers in a uniform background in VASP (64 atoms): 439 s on 16 vCPUs (AMD EPYC).", "TASK bands of the doped cell in VASP (64 atoms): 597 s on 32 vCPUs (AMD EPYC).", "TASK bands of the undoped cell in VASP (64 atoms): 592 s on 16 vCPUs (AMD EPYC).", "TASK bands of the undoped cell with carriers in a uniform background in VASP (64 atoms): 456 s on 16 vCPUs (AMD EPYC).", "LAK bands of the doped cell in VASP (64 atoms): 808 s on 32 vCPUs (AMD EPYC).", "LAK bands of the undoped cell in VASP (64 atoms): 486 s on 16 vCPUs (Intel Xeon).", "LAK bands of the undoped cell with carriers in a uniform background in VASP (64 atoms): 550 s on 16 vCPUs (AMD EPYC).", "HSE06 bands of the doped cell in VASP (64 atoms): 4,123 s on 32 vCPUs (AMD EPYC).", "HSE06 bands of the undoped cell in VASP (64 atoms): 1,077 s on 32 vCPUs (AMD EPYC).", "HSE06 bands of the undoped cell with carriers in a uniform background in VASP (64 atoms): 1,308 s on 32 vCPUs (Intel Xeon)."]}